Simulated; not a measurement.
{"formula": "Bi2Fe2Ga2O9", "space_group": "Pbam", "property": "relaxed structure and formation energy", "method": {"name": "r²SCAN+U (U = 2.5 eV on Fe)", "program": "dft", "known_error": "On oxides and halides with a U in our tests, it missed measured formation enthalpies by 0.03 eV per atom and volumes by 1% on average. Its competing phases and elements may have used any of our builds. Put on one zero, their energies agreed within 0.13 meV per atom in nine of ten, but about one magnetic run in fifty ended in another state."}, "notes": ["A learned potential took the relaxation's first steps, and DFT finished it. No distortion of lower symmetry was looked for, except any that an order of spins or orbitals brings, so the crystal may be unstable against one.", "The values with spin–orbit coupling rest on a further run, with no atom moved and the spins started along c. All the others leave it out. In our tests on four compounds of Pb, formation energies lay 0.12 eV per atom below measured enthalpies on average without the coupling, and 0.03 below with it.", "The hull is built from a list of measured and predicted phases of these elements, in the same method. Most of those were relaxed by a learned potential and then loosely by DFT, which in a few left the potential's cell as it was.", "The energies of the metals with a U, and of O₂, F₂ and Cl₂, each have a shift that is fitted to measured formation enthalpies.", "A label such as O1 counts that element's sites, in the structure's order.", "Our list of phases has no other structure of this formula, so none was compared.", "In our tests on oxides, the gap in r²SCAN with a U missed measured ones by 0.5 eV on average, and was about as often too wide as too narrow.", "r²SCAN+U can choose the wrong magnetic order, or give one to a crystal that really has none."], "caution": "Some of these results are doubtful; see the notes after them.", "structure": {"cell": {"a": 8.045, "b": 8.4, "c": 5.966}, "sites": [["Bi", "4g", 0.1801, 0.3235, 0], ["Fe", "4e", 0, 0, 0.2591], ["Ga", "4h", 0.1469, 0.6617, 0.5], ["O", "2d", 0, 0.5, 0.5], ["O", "4g", 0.1522, 0.0654, 0], ["O", "4h", 0.1357, 0.0938, 0.5], ["O", "8i", 0.1281, 0.7891, 0.2441]], "relaxed_in": "r²SCAN+U (U = 2.5 eV on Fe)", "before_relaxation": {"source": "a calculated one from the Open Quantum Materials Database", "space_group": "Pbam", "cell": {"a": 7.933, "b": 8.399, "c": 5.958}, "sites": [["Bi", "4g", 0.1703, 0.3266, 0], ["Fe", "4e", 0, 0, 0.2576], ["Ga", "4h", 0.1462, 0.6648, 0.5], ["O", "2d", 0, 0.5, 0.5], ["O", "4g", 0.1555, 0.0657, 0], ["O", "4h", 0.1331, 0.0967, 0.5], ["O", "8i", 0.1279, 0.7899, 0.2405]]}}, "values": {"formation_energy_eV_per_atom": -1.753, "energy_above_hull_meV_per_atom": 8, "band_gap_eV": 2.17, "gap_is_direct": false, "least_direct_gap_eV": 2.18, "density_g_per_cm3": 6.7, "volume_Å3_per_atom": 13.44, "magnetic_order": "antiferromagnetic", "kind_of_order_is_decided_in_this_method": true, "net_moment_μB_per_formula_unit": 0.0, "formation_energy_with_spin_orbit_eV_per_atom": -1.695, "band_gap_with_spin_orbit_eV": 2.16, "dimensions_of_bonding": 3, "is_polar": false, "nearest_neighbours_Å": {"Ga–O": 1.8, "Fe–O": 1.97, "Bi–O": 2.14}, "neighbours": {"Bi": "6 O (4 at 2.14 to 2.44 and 2 at 3.03 Å) [4 more O at 3.57 to 3.63 Å]", "Fe": "6 O (2 at 1.97 and 4 at 2.05 Å) [FeO₆ octahedron, angles 82 to 96°]", "Ga": "4 O (1 at 1.80, 1 at 1.84 and 2 at 1.87 Å) [GaO₄ tetrahedron, angles 105 to 113°]", "O1": "2 Ga at 1.80 Å (180° apart)", "O2": "2 Fe at 2.05 Å and 2 Bi at 2.18 and 2.44 Å", "O3": "1 Ga at 1.84 Å and 2 Fe at 1.97 Å", "O4": "1 Ga at 1.87 Å, 1 Fe at 2.05 Å and 2 Bi at 2.14 and 3.03 Å"}, "shortest_distances_of_other_pairs_Å": {"Fe–Fe": 2.87, "Bi–Fe": 3.35, "Fe–Ga": 3.4, "Bi–Ga": 3.56, "Ga–Ga": 3.6}, "lowest_mixture_of_other_formulas": [{"formula": "Bi2Ga4O9", "space_group": "Pbam", "share_of_atoms": 0.5, "formation_energy_eV_per_atom": -1.929, "structure_is_from": "the Materials Project"}, {"formula": "Fe2O3", "space_group": "R-3c", "share_of_atoms": 0.333, "formation_energy_eV_per_atom": -1.703, "structure_is_from": "the Materials Project"}, {"formula": "Bi2O3", "space_group": "P2_1/c", "share_of_atoms": 0.167, "formation_energy_eV_per_atom": -1.373, "structure_is_from": "the Materials Project"}], "energy_above_that_mixture_meV_per_atom": 8}, "measured": ["Measured: volume 13.39 Å³/atom (diffraction)."], "notes_on_the_results": {"notes": ["Through its 6 O, Bi shares edges with 2 Bi and 4 Fe, and corners with 2 Bi (Bi–O–Bi 141°) and 4 Ga. Through its 6 O, Fe shares edges with 4 Bi and 2 Fe, and corners with 4 Ga. Through its 4 O, Ga shares corners with 4 Bi, 4 Fe and 1 Ga (Ga–O–Ga 180°).", "The formation energy is relative to rhombohedral Bi, Fe's fitted energy, α-Ga and O₂'s fitted energy.", "The relaxed crystal is itself among the listed phases, one from the Materials Project, and the Materials Project or the COD lists a sample in its space group.", "In rougher runs, whose k-points may differ, another magnetic order lies only 2.8 meV per Fe above the one that is given, and has a gap in r²SCAN+U that is about 0.4 eV wider.", "Occupations of the d shells' natural orbitals, out of 1 for each spin, with U = 2.5 eV on Fe: Fe, majority 1.00 × 3, 0.99 × 2 and minority 0.27, 0.24, 0.09 × 2, 0.07.", "The band gap is indirect, from the zone-boundary point k = (0, 0.5, 0) to Γ. The least direct gap lies at Γ. Here k is in the reciprocal axes of the conventional cell."]}, "run_times": {"relaxation_and_ground_state": ["The learned potential PET-OMat, first guess at the structure, which DFT may not use (30 atoms): 10 s on 4 vCPUs (AMD EPYC).", "r²SCAN+U single point, 8 runs (30 atoms): from 16 s (16 k-points, light settings) to 48 s (24 k-points, spin-polarised) on 4 vCPUs (AMD EPYC), summing to 4.1 min.", "r²SCAN+U single point, 11 runs (spin-polarised): from 10 s (60 atoms, 8 k-points, light settings) to 41 s (30 atoms, 120 k-points) on 16 vCPUs (AMD EPYC), summing to 3.7 min.", "r²SCAN+U relaxation, 2 runs (30 atoms, 24 k-points, spin-polarised): 23 s (6 steps) and 26 s (5 steps) on 16 vCPUs (AMD EPYC).", "r²SCAN+U single point with band energies, 3 runs (30 atoms, spin-polarised): from 15 s (16 k-points, bands at 12 k-points) to 50 s (120 k-points, bands at 35 k-points) on 16 vCPUs (AMD EPYC), summing to 1.9 min.", "r²SCAN+U+SOC single point with band energies (30 atoms, 16 k-points, bands at 12 k-points): 41 s on 16 vCPUs (AMD EPYC).", "Together these used 2.2 vCPU-hours."]}}